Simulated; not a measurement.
{"formula": "Ba2ZnMoO6", "space_group": "Fm-3m", "property": "dielectric response", "method": {"name": "r²SCAN perturbation theory, at 0 K", "program": "dft", "known_error": "In our tests against measurements, in r²SCAN, electronic permittivities under 5, in transition metals' compounds, were typically 10% off (4 crystals), and static ones from 20 to 40 were 16% off (20, mostly measured at room temperature)."}, "notes": ["The indices and the reflectance, at normal incidence, hold well below the gap and above the vibrations, and the polarisability is by Clausius and Mossotti's relation.", "Tensors have x along a and y in the plane of a and b, and a Born tensor is that of the atom at its site's listed position, with a row for each direction of the field.", "The listed frequencies are harmonic, at Γ and transverse, with each degenerate set given once. Stability away from Γ wasn't calculated.", "The remaining notes are on the crystal's structure and ground state.", "The gap in r²SCAN is typically 20 to 30% too narrow, by our tests."], "structure": {"cell": {"a": 8.111}, "sites": [["Ba", "8c", 0.25, 0.25, 0.25], ["Zn", "4a", 0, 0, 0], ["Mo", "4b", 0.5, 0.5, 0.5], ["O", "24e", 0.2626, 0, 0]], "relaxed_in": "r²SCAN", "starting_structure": "a calculated one from the Materials Cloud three-dimensional crystals database, as copied in the data set Massive Atomic Diversity"}, "values": {"static_permittivity": 38.6, "electronic_permittivity": 4.93, "ionic_permittivity": 33.6, "refractive_index": 2.22, "principal_refractive_indices": [2.219, 2.219, 2.219], "birefringence": 0.0, "reflectance_below_the_gap": 0.143, "electronic_polarisability_Å3_per_formula_unit": 18.1, "static_permittivity_tensor": [[38.6, 0, 0], [0, 38.6, 0], [0, 0, 38.6]], "electronic_permittivity_tensor": [[4.93, 0, 0], [0, 4.93, 0], [0, 0, 4.93]], "born_charges_e": [{"site": "Ba", "mean": 2.81}, {"site": "Zn", "mean": 3.35}, {"site": "Mo", "mean": 7.21}, {"site": "O", "mean": -2.7, "tensor": [[-4.26, 0, 0], [0, -1.92, 0], [0, 0, -1.92]]}], "infrared_active_frequencies_cm-1": [138, 146, 333, 557], "permittivity_that_each_adds": [0.2, 28.1, 3.91, 1.43], "other_optical_frequencies_cm-1": [120, 132, 251, 428, 482, 779], "highest_polar_longitudinal_frequency_cm-1": 699}, "measured": ["Measured: highest zone-centre phonon 785 cm⁻¹ (powder, Raman)."], "ground_state": {"method": "r²SCAN", "program": "dft", "energy_above_hull_meV_per_atom": 0, "magnetic_order": "none"}, "notes_on_the_results": {"notes": ["Of the 33.6 that the ions add to the mean permittivity, 28.1 comes from the vibration at 146 cm⁻¹ (kinetic energy 47% O and 41% Zn) and 3.91 from that at 333 cm⁻¹ (59% Mo and 35% O). The lowest vibration that adds 0.1 or more is at 138 cm⁻¹ (42% Ba, 41% Zn and 11% Mo), and adds 0.20. The polar vibrations' mean frequency, weighted by what each adds and taken over inverse squares, is 157 cm⁻¹.", "The lowest optical vibration's kinetic energy is 100% Ba, and the highest one's 100% O.", "The structure's symmetry forbids piezoelectricity."]}, "run_times": {"this_property": ["r²SCAN DFPT Γ-point phonons, permittivity and Born charges with their ground state (10 atoms, 5×5×5 k-mesh, 6×6×6 k-mesh for the field's response in a reduced basis): 3.1 min on 4 vCPUs (Intel Xeon 6975P-C)."]}}